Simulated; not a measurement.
{"formula": "WO3", "space_group": "P2_1/c", "property": "point defect", "of": {"defect": "H on O's site", "site": ["O", "4e", 0.0395, 0.5372, 0.2827]}, "method": {"name": "HSE06 supercell at one k-point, with the atoms relaxed from where r²SCAN left them after a search in PBEsol, and corrected for its size, with r²SCAN's changes of energy in a larger supercell of 160 atoms", "program": "VASP 6.6.1, with our DFT code for the band gap and the permittivities, and pydefect 0.10.1 for the correction", "known_error": "This sort of defect wasn't checked systematically, but donors' levels deeper than 0.1 eV were 0.3 eV from measured ones on average, and anion vacancies' 0.5 eV; those tests had no larger supercell and no relaxation in the hybrid. This method failed a later check on impurities of many sorts, though it would have passed without the cases in Ge. It missed 11 of 52 measured levels, and we allowed at most a fifth. With each missed one put at a band edge, it was off by 17% of the gap on average, and a guess of mid-gap by 24%. That leaves out 54 more, which it hadn't settled or hadn't been run for. Of the 33 in hosts other than Ge it missed 2, and was off by 9%, against that guess's 24%."}, "notes": ["Only the nearest neighbours are listed, so longer bonds may be left out. An element's sites are numbered in the order in which the structure lists them.", "In such a compound of W, HSE06's gap may be too wide as well as too narrow, and the levels' depths err with it.", "The remaining notes are on the crystal's structure and ground state.", "The gap in r²SCAN is typically 20 to 30% too narrow, by our tests."], "caution": "Some of these results are doubtful; see the notes after them.", "structure": {"cell": {"a": 5.285, "b": 5.193, "c": 7.742, "beta": 91.37}, "sites": [["W", "4e", 0.2458, 0.2351, 0.2139], ["O", "4e", 0.0395, 0.5372, 0.2827], ["O", "4e", 0.2482, 0.1849, 0.4941], ["O", "4e", 0.4687, 0.5315, 0.7173]], "relaxed_in": "r²SCAN", "starting_structure": "a calculated one from the Materials Project"}, "values": {"host_band_gap_eV": 3.08, "stable_charges": [1, 0], "further_charges_may_be_stable": true, "transition_levels": [{"charges": "+1/0", "above_valence_band_eV": null, "below_conduction_band_eV": null}]}, "ground_state": {"method": "r²SCAN", "program": "our DFT code", "energy_above_hull_meV_per_atom": 0, "magnetic_order": "none"}, "notes_on_the_results": {"notes": ["Charges from +1 to −1 were calculated, in a supercell of 64 atoms whose images lie 10.4 Å apart. There, at one mean-value k-point, away from Γ, VASP relaxed 31 defect structures with PBEsol, and then, with r²SCAN, the best at each charge that the defect held. A relaxation stops, often at its first step in the second functional, once it is predicted to gain under 4 meV more in the first or 8 meV in the second, and that gain is counted. One that runs out of steps may have up to 50 meV left. The size correction (after Kumagai and Oba) uses a static permittivity of 10 to 60 by axis. Each of three sites of O had its own search through the charges. The numbers here are for the site O1, on which the defect costs least in r²SCAN, to within 0.05 eV, at a charge of +1.", "VASP then relaxed the perfect cell and two of the defect's structures in HSE06, on the same lattice. The perfect cell's atoms moved by up to 0.05 Å, which gained 0.16 eV, and the defect's structures were given the same moves beforehand. The valence-band top is the perfect cell's highest level, moved by r²SCAN's step from its k-point to the true top. The gap of 3.08 eV is HSE06's by our DFT code on r²SCAN's structure, less the 0.01 eV by which relaxing narrowed it at the cell's k-point. These values leave out spin–orbit coupling, which narrows the ground state's gap by 0.02 eV.", "A carrier that is widely spread in r²SCAN isn't shown to be localised in the hybrid. In so small a cell its exchange with itself and the size correction then make its level too deep, so that isn't settled.", "With r²SCAN, VASP also relaxed the states that are stable or nearly so in a larger supercell, of 160 atoms whose images lie 13.9 Å apart, and corrected them likewise. That changed their energies by +0.02 eV at +1. HSE06 wasn't run in that cell, and its energies at those charges are given the same changes.", "As the Fermi level rises through the gap, the defect's charge goes from +1 to 0. (+1/0) isn't settled, and came out 2.64 eV above the valence-band top and 0.43 eV below the conduction-band bottom. No negative state was found to be stable in the gap.", "Counting from the valence-band top, the study from r²SCAN's energies, in HSE06's gap of 3.09 eV on r²SCAN's structure, has (+1/0) shallow, about 0.016 eV from the conduction-band bottom by a hydrogen-like model.", "At a charge of +1, it has 2 W at 1.91 to 1.99 Å, where O had 2 W at 1.82 to 1.98 Å. At a charge of 0, with one unpaired electron and 81% of the atoms' spin on seven W, it has 2 W at 1.91 to 1.98 Å, where O had 2 W at 1.82 to 1.98 Å.", "The defect's own relaxation in HSE06 gained 0.02 eV at +1 and 0.07 eV at 0.", "The following capture's numbers are only for information, and aren't settled, since its level isn't. At a charge of 0 the defect can capture a hole from the valence-band top, which frees 2.64 eV. The atoms then move, by 2.9 amu^½ Å in mass-weighted distance, and give 0.42 eV to phonons, so the emission peaks at 2.22 eV. Of that relaxation, 0.22 eV is the correction for the cell's size, mostly for the ions' polarisation beyond it. The motion and its forces are only those within the cell. By the forces that set off that motion, the phonons' mean energy is 48 meV, and so the Huang–Rhys factor is 8.8. That makes the band 0.34 eV wide at half its height in the cold, and 0.39 eV at 300 K. The two states' parabolas cross 2.9 eV up, which is the classical barrier to capture without light. Any error in HSE06's gap passes into these energies.", "At a charge of −1 the extra electrons spread widely from each of the search's usual starting structures that settled in PBEsol, whose conduction band lies too low. So four distorted starting structures were relaxed again at a k-point where that band lies 0.32 eV higher. None gave a settled structure with those electrons localised in the gap. A DX centre isn't ruled out.", "The levels on the other sites are only for information, and are from r²SCAN's energies in the first supercell, counted from HSE06's valence-band top. On O3 it costs 0.13 eV more in mid-gap, and has (+1/0) not settled. On O2 it costs 0.22 eV more in mid-gap, and has (+1/0) at 2.89 eV. So a lower state on another site may have been missed.", "The functionals r²SCAN, HSE06 and DD-RSH-CAM agree that this defect can turn positive (a donor level), and that it is stable at a charge of +1 and 0. A level counts here however deep it is, and needn't dope the crystal. Further charges may be stable in each. No level has a value in two of them. These results aren't independent: each hybrid starts from r²SCAN's structures and spins and tries no other charge, and r²SCAN takes HSE06's band edges."]}, "run_times": {"this_property": ["Our DFT code, r²SCAN single point (16 atoms, 48 k-points): 5 s on 4 vCPUs (AMD EPYC).", "Our DFT code, HSE06 single point with band energies (16 atoms, 48 k-points, bands at 4 k-points): 72 s on 16 vCPUs (Intel Xeon).", "Our DFT code, r²SCAN single point with band energies (16 atoms, 96 k-points, bands at 4 k-points): 7 s on 4 vCPUs (AMD EPYC).", "Our DFT code, r²SCAN DFPT Γ-point phonons, permittivity and Born charges with their ground state (16 atoms, 72 k-points, further k-points of its own for the field's response): 84 s on 16 vCPUs (Intel Xeon).", "pydefect, finite-size charge corrections, 41 runs: 1 to 3 s each on 4 vCPUs (AMD EPYC), summing to 82 s.", "Its runs, timed or not, include those on the perfect crystal, and the semilocal search for the defect's structures."]}}